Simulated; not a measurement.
{"formula": "CePtBi", "space_group": "F-43m", "property": "quasiparticle band gap", "method": {"name": "G₀W₀ from r²SCAN+U, without phonons or spin–orbit coupling", "program": "VASP 6.6.1", "known_error": "We have no test of this start against measurement, and in our one test on a compound of trivalent cerium, Ce₂O₃, G₀W₀ lay 0.8 eV under the measured optical gap from r²SCAN, and 0.2 above it from HSE06."}, "notes": ["The remaining notes are on the crystal's structure and ground state.", "r²SCAN leaves the 4f electron of trivalent Ce at the Fermi level, which can make an insulator a metal. A partly filled 4f shell has several states in r²SCAN, and a calculation can end in one that is up to 0.1 eV per atom above the lowest.", "r²SCAN+rVV10 can choose the wrong magnetic order, or give one to a crystal that really has none."], "caution": "The crystal's structure or ground state is in some doubt; see the notes after the results.", "structure": {"cell": {"a": 6.831}, "sites": [["Ce", "4a", 0, 0, 0], ["Pt", "4c", 0.25, 0.25, 0.25], ["Bi", "4b", 0.5, 0.5, 0.5]], "relaxed_in": "r²SCAN+rVV10", "starting_structure": "a calculated one from the Materials Project"}, "values": {"band_gap_eV": null}, "ground_state": {"method": "r²SCAN+rVV10", "program": "our DFT code", "energy_above_hull_meV_per_atom": 0, "band_gap_eV": 0.14, "band_gap_with_spin_orbit_eV": 0.14, "magnetic_order": "antiferromagnetic"}, "notes_on_the_results": {"notes": ["G₀W₀ gives no result, since VASP's run in r²SCAN+U ended with no gap, and so would screen the crystal as a metal.", "The remaining notes are on the crystal's structure and ground state.", "In our tests on intermetallic compounds and pnictides of trivalent Ce, HSE06 closed so narrow a gap in about half, and widened it in most others. So the gap in r²SCAN+rVV10 can be too wide as well as too narrow, and the crystal may be a metal."]}, "run_times": {"this_property": ["VASP, ground state for G₀W₀, unfinished (6 atoms, 4 k-points): 2.0 min on 16 vCPUs (AMD EPYC)."]}}